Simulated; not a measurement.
{"property": "how strain changes a point defect's energies", "host": "fcc Pt", "formula": "Pt", "defect": "a vacancy of Pt", "symbol": "v_Pt", "method": "Plane-wave PAW DFT, in a supercell of 108 sites with 6×6×6 k-points, Methfessel–Paxton smearing of 0.2 eV and the defect's own symmetry, at 0 K and without vibrations, dispersion or spin–orbit coupling. It started on that site and was rattled and relaxed, and no other site was searched. PBEsol relaxed the atoms to 0.005 eV/Å without strain, and to 0.01 at each strain of the series. r²SCAN and RPBE each moved the atoms again, without strain. Each method has its own lattice and elastic constants, and its cutoff's middle is 390 eV in PBEsol, 570 eV in r²SCAN and 390 eV in RPBE. Each relaxed cell was searched for lower electronic states of that symmetry. A strained one starts from the unstrained structure and magnetic order, so another form may come lower under strain. Dipoles come from the stress less the perfect supercell's, averaged over the defect's own symmetry.", "known_error": "On about 4×4×4 k-points the main method (PBEsol, or RPBE in Fe, Co and Ni) missed 63 measured volumes of solutes and vacancies in elemental metals by just over 25% of their mean size on average, with every clear sign right, which narrowly fails a mark that was set beforehand. It was worst in iron and for both vacancies that were checked, whose contractions came out about twice the measured ones. No compound was checked. The series' departures from straight lines depend on the k-mesh, and are unsure.", "definitions": "Strain and stress are positive in tension. The conventional cell's a lies along x and its b in the plane of x and y, and tensors are listed as xx, yy, zz, yz, xz and xy. The elastic dipole is minus the formation energy's slope in the strain, with the atoms' chemical potentials fixed. The relaxation volume is that energy's slope in the pressure, where 1 Å³ is 6.24 meV/GPa. It's the crystal's change of volume at a fixed number of sites. An atom's listed neighbours are only its nearest, and may leave out bonds that are over about a tenth longer. So these volumes and the series leave out the new site that a vacancy's atom may take elsewhere, which its formation volume and enthalpy would include. Under biaxial strain the crystal is a film on the named plane with a free face, and under uniaxial stress a bar along the named direction with free sides, both by linear elasticity.", "notes": ["r²SCAN has no value for the defect, since the perfect supercell fell into another electronic state."], "host_crystal": {"space_group": "Fm-3m", "a_b_c_Å": {"PBEsol": [3.918, 3.918, 3.918], "r²SCAN": [3.94, 3.94, 3.94], "RPBE": [3.992, 3.992, 3.992]}, "volume_per_atom_Å3": {"PBEsol": 15.03, "r²SCAN": 15.29, "RPBE": 15.91}, "bulk_modulus_GPa": {"PBEsol": 288, "r²SCAN": 272, "RPBE": 231}, "elastic_constants_in_PBEsol_GPa": {"C11": 359, "C12": 253, "C44": 76}}, "structure_in_PBEsol": {"point_group_within_0.04_Å": "m-3m", "in_words": "A site of Pt, which in the perfect crystal has 12 neighbours at a mean 2.77 Å, is empty, with 12 Pt at 2.70 Å from its middle.", "nearest_atoms_Å": ["Pt 1.91 1.91 0.00", "Pt 1.91 0.00 1.91", "Pt 1.91 0.00 -1.91", "Pt -1.91 1.91 0.00", "Pt -1.91 -1.91 0.00", "Pt 0.00 -1.91 -1.91", "Pt -1.91 0.00 1.91", "Pt 0.00 1.91 1.91", "Pt 0.00 -1.91 1.91", "Pt 1.91 -1.91 0.00", "Pt -1.91 0.00 -1.91", "Pt 0.00 1.91 -1.91"]}, "elastic_dipole_eV": {"PBEsol": [-11.9, -11.9, -11.9, 0.0, 0.0, 0.0], "RPBE": [-9.9, -9.9, -9.9, 0.0, 0.0, 0.0]}, "relaxation_volume_Å3": {"PBEsol": -6.6, "RPBE": -6.9}, "slopes_of_the_formation_energy": {"meV_per_%_of_biaxial_strain": {"(1 1 1)": {"PBEsol": 93, "RPBE": 74}}, "meV_per_%_of_strain_under_uniaxial_stress": {"[1 0 0]": {"PBEsol": 21, "RPBE": 17}}}, "agreement_of_the_methods": "Each of the defect's volumes and slopes has 2 methods. Of the 3 that aren't close to zero, they agree on every sign, and their range is a median 19% of the largest size.", "series_in_PBEsol": {"hydrostatic_pressure": {"volume_change_%": [-1.5, 0.0, 1.5], "pressure_GPa": [4.5, 0.0, -4.13], "defect": {"change_in_formation_energy_meV": [-188, 0, 170], "mean_distance_from_an_empty_site_of_Pt_to_its_neighbours_Å": [2.684, 2.7, 2.717]}}, "biaxial_strain_on_(1 1 1)": {"strain_%": [-2.0, -1.0, 0.0, 1.0, 2.0], "stress_GPa": [-8.05, -3.65, 0.0, 3.17, 6.1], "volume_change_per_unit_strain": 0.78, "defect": {"change_in_formation_energy_meV": [-202, -96, 0, 91, 175], "mean_distance_from_an_empty_site_of_Pt_to_its_neighbours_Å": [2.684, 2.692, 2.7, 2.708, 2.717]}}, "uniaxial_stress_along_[1 0 0]": {"strain_%": [-1.0, 0.0, 1.0], "stress_GPa": [-1.44, 0.0, 1.56], "volume_change_per_unit_strain": 0.17, "defect": {"change_in_formation_energy_meV": [-22, 0, 19], "mean_distance_from_an_empty_site_of_Pt_to_its_neighbours_Å": [2.698, 2.7, 2.702]}}}, "run_times": ["PBEsol relaxation, in the DFT code (107 atoms): 52 s on 32 vCPUs (AMD EPYC).", "PBEsol relaxation and search for lower states of the perfect supercell, in the DFT code (108 atoms): 134 s on 32 vCPUs (AMD EPYC).", "PBEsol relaxation and search for lower states, in the DFT code (107 atoms): 208 s on 32 vCPUs (AMD EPYC).", "PBEsol relaxations and searches for lower states under strain of the perfect supercell, in the DFT code, 3 runs (108 atoms): 250 to 913 s each on 32 vCPUs (AMD EPYC).", "PBEsol relaxations and searches for lower states under strain, in the DFT code, 3 runs (107 atoms): 331 to 1,306 s each on 32 vCPUs (AMD EPYC, Intel Xeon).", "r²SCAN relaxation and search for lower states of the perfect supercell, in the DFT code (108 atoms): 487 s on 32 vCPUs (Intel Xeon).", "r²SCAN relaxation and search for lower states, in the DFT code (107 atoms): 1,563 s on 32 vCPUs (AMD EPYC).", "RPBE relaxation and search for lower states of the perfect supercell, in the DFT code (108 atoms): 155 s on 32 vCPUs (AMD EPYC).", "RPBE relaxation and search for lower states, in the DFT code (107 atoms): 496 s on 32 vCPUs (AMD EPYC)."]}